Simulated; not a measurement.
{"formula": "CsAgSrBr4", "space_group": "P2_1/m", "property": "orbital make-up of the electronic states", "method": {"name": "r²SCAN+rVV10, with Löwdin's projections of the states", "program": "our DFT code", "known_error": "In our tests on 61 crystals, our DFT code and VASP agreed within 0.05 eV on a centre and 1 point on a share nine times in ten, but another choice of orbitals often changes a share by 10 to 60% of itself, and typically moves a centre by 0.1 eV, or by 0.3 for an early metal's d and 0.7 for a metal's p."}, "notes": ["Our DFT code projects the states on free atoms' orbitals, made orthogonal by Löwdin's method, and our own script averages over energy, so counts and shares are approximate.", "A shell's centre is the mean energy of the middle 80% of its filled states, over all its element's atoms, and its marks are the means around their 10% and 90% points. Its count includes its share of the bonds, so a formally empty shell has one too.", "Energies are from the valence-band top, and states are counted down to −12 eV, or −17 for Cs 5p and Br 4p. A shell may have gaps between its marks, so its centre is a mean and needn't be a level. Weight in a distant band can pull a mark far out, and the centre too.", "The shares of the highest filled and the lowest empty state are means over any states that are degenerate with them. Those within 0.3 eV can differ, since a flatter band nearby can outweigh that state.", "The empty d shell of Sr is projected on for the shares, and not for the counts.", "The empty d shell of Cs isn't projected on, so the other atoms' shares take in part of that weight.", "The d shell of Sr is wide enough to take in part of the neighbours' states, so its weight in the filled states can be too high.", "These states are calculated without spin–orbit coupling, which would split Br 4p and Cs 5p.", "The remaining notes are on the crystal's structure and ground state.", "r²SCAN+rVV10 puts Cu's and Ag's filled d levels too high, so such a compound's gap is typically 1 to 2 eV too narrow, and can close."], "caution": "Some of these results are doubtful; see the notes after them.", "values": {"filled_shells": {"Cs 5p": {"electrons_per_atom": 6.0, "centre_eV": -7.44, "lower_mark_eV": -7.5, "upper_mark_eV": -7.3}, "Ag 4d": {"electrons_per_atom": 9.9, "centre_eV": -2.28, "lower_mark_eV": -3.4, "upper_mark_eV": -0.5}, "Br 4p": {"electrons_per_atom": 5.7, "centre_eV": -1.95, "lower_mark_eV": -3.3, "upper_mark_eV": -0.6}}, "shares_within_0.3_eV_of_the_valence_band_top_percent": {"Br 4p": 69, "Ag 4d": 29, "Sr 4d": 1, "the rest": 1}, "shares_within_0.3_eV_of_the_conduction_band_bottom_percent": {"Br 4p": 10, "Sr 4d": 4, "the rest": 86}, "shares_of_the_highest_filled_state_percent": {"Br 4p": 71, "Ag 4d": 28, "the rest": 1}, "shares_of_the_lowest_empty_state_percent": {"Br 4p": 8, "Sr 4d": 3, "the rest": 89}}, "structure": {"cell": {"a": 7.099, "b": 7.381, "c": 9.803, "beta": 110.86}, "sites": [["Cs", "2e", 0.2164, 0.25, 0.0497], ["Ag", "2e", 0.7704, 0.25, 0.6833], ["Sr", "2e", 0.2313, 0.25, 0.5563], ["Br", "2e", 0.5364, 0.25, 0.4053], ["Br", "2e", 0.581, 0.25, 0.8663], ["Br", "4f", 0.0403, 0.5155, 0.7106]], "relaxed_in": "r²SCAN+rVV10", "starting_structure": "a calculated one from the Alexandria database"}, "ground_state": {"method": "r²SCAN+rVV10", "program": "our DFT code", "energy_above_hull_meV_per_atom": 45, "magnetic_order": "none"}, "notes_on_the_results": {"notes": ["The highest energy at which Cs 5p holds most of the states is −7.31 eV, and the next band begins 3.55 eV above that.", "The rest of the states lies in shells that aren't named, such as most elements' outer s, or in no orbital, as between the atoms. At the conduction-band bottom it is so large that the named shells are a poor description. Most metals' empty p shells aren't projected on, so their neighbours' counts and shares take in part of that weight."]}, "run_times": {"this_property": ["Our DFT code, r²SCAN+rVV10 single point with density of states, 2 runs (14 atoms, 48 k-points, 432-point k-mesh for the density of states): 23 to 78 s each on 16 vCPUs.", "Of these, the runs added for the analysis of the shells (methods run: r²SCAN+rVV10) used 6.1 vCPU-minutes.", "Of these, the runs added for the analysis of the band edges (methods run: r²SCAN+rVV10) used 21 vCPU-minutes.", "A calculation may also rest on runs that weren't added for it."]}}